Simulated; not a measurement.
{"formula": "NiTiTe2", "space_group": "Pmna", "property": "core-level shift in X-ray photoemission", "of": {"line": "Ti 2p", "reference": "titanium, in space group 194"}, "method": {"name": "r²SCAN without spin–orbit coupling, with a core electron lifted to the Fermi level on one atom in a supercell of 32 atoms, and the valence electrons relaxed (ΔSCF). Our own script subtracts the reference crystal's result", "program": "VASP 6.6.1", "known_error": "In our tests on 43 lines of metals it missed the measured shifts by 0.3 eV on average, and Pd's and Pt's in intermetallics were about 0.6 too high."}, "notes": ["A positive shift is a higher binding energy than the reference's. The initial-state part is from the level's depth in the ground state, and the screening part is positive where the hole is screened less well than in the reference. Satellites, vibrations and surfaces are left out.", "The level's depth is from the crystal's own cell, and the screening part from two runs of the supercell with the same settings, with the hole and without. There the hole's atom is a species of its own, and the others may have softer PAW files.", "The reference was calculated at its measured structure."], "values": {"binding_energy_from_the_fermi_level_eV": 454.39, "binding_energy_shift_eV": 0.59, "initial_state_part_eV": 0.65, "screening_part_eV": -0.06, "counted_from": "the Fermi level", "reference_counted_from": "the Fermi level"}, "structure": {"cell": {"a": 7.829, "b": 7.278, "c": 6.374}, "sites": [["Ni", "4h", 0, 0.119, 0.1386], ["Ti", "4e", 0.2849, 0, 0], ["Te", "4g", 0.25, 0.3134, 0.25], ["Te", "4h", 0, 0.2134, 0.7477]], "relaxed_in": "r²SCAN+rVV10", "starting_structure": "a calculated one from the Open Quantum Materials Database"}, "ground_state": {"method": "r²SCAN+rVV10", "program": "our DFT code", "energy_above_hull_meV_per_atom": 0, "magnetic_order": "none"}, "run_times": {"this_property": ["VASP, r²SCAN ground state with its core levels, 2 runs: 37 s (2 atoms, 6,776 k-points) and 15 min (16 atoms, 240 k-points) on 16 vCPUs (AMD EPYC).", "VASP, r²SCAN ΔSCF core-level binding energy from a ground state and a core-hole run, 2 runs: 8.3 min (36 atoms, 4×4×4 k-mesh) and 12 min (32 atoms, 45 k-points) on 16 vCPUs (AMD EPYC).", "Together these used 9.6 vCPU-hours.", "Its runs, timed or not, include those on its reference."]}}